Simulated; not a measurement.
{"material": "amorphous SiO₂/largely crystalline HfO₂ with an oxide layer of 50% Na and 50% Ti", "family": "dipole layers between amorphous silica and largely crystalline hafnia", "design": {"dopant": "Ti", "codopant": "Na", "share": 50}, "added_cations_1e14_per_cm2": {"Na": 3.63, "Ti": 3.63}, "method": "Learned potentials made this structure. NEP89 quenched the two films, and PET-MAD relaxed them, and then, with every mass set to 25 u, melted the middle of the stack at 5000 K, held it at 3200 K for 4.5 ps, cooled it to 1400 K in 9 ps and then to 100 K, and relaxed it. r²SCAN at 500 eV (PAW, Γ point, dipole correction) then relaxed it for up to 12 steps, towards 0.12 eV/Å. Atoms tagged 0 stayed where the potentials put them, and those tagged 2 moved as one body. The undoped stacks' and crystalline oxides' values were calculated beforehand in the DFT code, with the same PAW files. A threshold shift is the vacuum step of a blank, which is the same stack with a layer of HfO₂, less this stack's.", "check_against_measurements": "This method missed its check: for six elements, differences between mean shifts were 0.32 V off, where 0.25 was allowed and predicting no change gives 0.44. That supports a large change's direction, and not its size. The other quantities are unchecked. No measured shift was compared for Na. Measured with Ti alone, in other stacks: about +0.25 V for 1 nm of its oxide (Maeng et al., Applied Physics Letters 96, 082905, 2010).", "limits": "There is no silicon channel, gate metal or fixed charge, and the layer was put at the interface by hand. The potentials have no explicit long-range electrostatics. PET-MAD's energies favour large dipoles more than r²SCAN's do, so it probably exaggerates differences between layers. The slab's free faces can set its gap. The melt's height is fixed by an assumed volume for each oxide, which the added thickness mostly repeats.", "note": "This is one small glass. Its step scatters from glass to glass by 0.6 to 1.2 V, depending on the layer, so only the mean of many is a prediction. A state's shares are as the DFT code divides it among the atoms, and another division would give other shares.", "zero_of_the_shifts": "The blank only adds HfO₂ to HfO₂, which should shift nothing, yet its vacuum step lies 0.26 ± 0.05 V from that of the stack with no layer, for an unknown cause. So the zero of these shifts is unsure by about that much, and those from the blank were mostly more negative than the measured ones.", "threshold_shift_of_all_cells_V": {"mean": -0.97, "standard_error": 0.075, "cells": 127, "mean_from_the_stack_with_no_layer": -0.704}, "r2SCAN": {"vacuum_step_hafnia_less_silica_eV": -0.458, "slab_gap_eV": 3.284, "highest_filled_state_shares": {"O": 0.95, "Si": 0.0, "Hf": 0.04, "Ti": 0.0, "Na": 0.0}, "lowest_empty_state_shares": {"O": 0.2, "Si": 0.0, "Hf": 0.05, "Ti": 0.75, "Na": 0.0}, "threshold_shift_V": -1.067, "largest_force_left_eV_per_angstrom": 0.142, "dopants": {"Na": {"effective_coordination_number": 4.97, "oxygen_bond_angstrom": 2.402, "share_of_its_oxygens_on_Si": 0.37, "share_of_its_oxygens_on_Hf": 0.74}, "Ti": {"effective_coordination_number": 4.38, "oxygen_bond_angstrom": 1.865, "share_of_its_oxygens_on_Si": 0.29, "share_of_its_oxygens_on_Hf": 0.76}}, "Si_O_Si_bridges": 44, "oxygens_on_one_Si": 9, "O_O_bonds": 0}, "structure_from_the_learned_potentials": {"cell_angstrom": [10.5, 10.5, 29.0], "elements": "O Si Si O O O Si O O O O Si O Si Si O Si Si O O O Si Si O O O O O O O O O Si O O O Si Si O O O Si O O O O Si O Si O Si O O O O Si O O Si Si O O Si Si O O Si O Si O O O Hf O O Hf O O Hf O O O Hf Hf Hf O O Hf O O Hf O O Hf O O O Hf O O O O O O Hf Hf O O O O O O O O O O O Hf Hf O O O O O O Hf Hf O O Hf O O Hf Hf Hf O O O O Hf O Hf Hf Hf Ti O O O O O O Na Ti O Na O Na O Ti Na Ti O", "tags": "110111100111101011111011101101111001010000000011000001100111110010010000122122112221122122111222111111122111211212221221112122122211222221111221111111111111111111", "positions_angstrom": [[1.587, 2.833, 10.023], [1.58, 7.5, 10.715], [0.545, 3.571, 9.057], [0.039, 1.727, 14.443], [10.064, 4.264, 10.182], [1.571, 9.207, 17.678], [6.412, 1.414, 12.189], [4.433, 6.752, 5.47], [5.133, 9.379, 5.966], [7.103, 0.084, 12.776], [4.844, 5.454, 9.738], [8.674, 4.966, 10.597], [4.421, 9.805, 10.537], [8.955, 9.348, 7.107], [4.466, 0.633, 14.203], [5.259, 4.156, 5.526], [0.912, 5.753, 13.136], [7.454, 10.11, 14.319], [7.949, 6.255, 15.435], [2.351, 0.621, 11.474], [8.382, 5.078, 12.18], [8.358, 6.497, 8.36], [3.302, 9.819, 11.732], [7.36, 2.694, 12.362], [3.725, 1.561, 9.441], [4.256, 7.725, 7.908], [8.771, 6.459, 9.92], [10.313, 6.618, 13.995], [6.817, 6.023, 8.284], [3.51, 1.181, 15.368], [2.383, 5.865, 13.732], [5.712, 10.358, 14.913], [4.992, 0.562, 9.637], [9.848, 2.943, 8.083], [9.446, 10.3, 8.321], [3.803, 9.935, 13.26], [4.066, 5.213, 5.904], [2.245, 1.378, 10.045], [5.896, 3.523, 7.937], [5.955, 1.586, 6.011], [10.474, 4.151, 5.794], [6.244, 3.152, 6.391], [1.408, 8.662, 8.144], [2.59, 8.597, 5.903], [10.284, 9.016, 6.181], [8.441, 7.936, 7.681], [7.596, 4.062, 13.191], [1.242, 0.504, 9.154], [6.064, 0.06, 6.625], [7.864, 3.404, 6.204], [1.165, 8.214, 6.611], [2.559, 4.74, 5.457], [1.379, 4.453, 7.96], [6.101, 1.255, 10.595], [2.572, 8.374, 11.694], [1.242, 4.994, 6.408], [0.971, 6.608, 6.44], [2.562, 6.719, 9.627], [10.359, 3.297, 14.314], [0.406, 9.653, 9.006], [5.05, 1.689, 13.088], [7.3, 4.241, 10.023], [9.262, 3.897, 6.868], [3.867, 6.323, 8.697], [0.879, 6.355, 11.595], [5.434, 0.229, 8.124], [4.122, 8.143, 6.31], [0.422, 8.629, 10.294], [6.134, 4.733, 8.998], [9.126, 5.378, 7.51], [7.634, 10.082, 6.468], [3.843, 5.244, 7.503], [3.853, 2.633, 17.536], [5.647, 7.685, 21.727], [5.646, 10.408, 21.533], [9.032, 4.819, 19.491], [9.146, 7.685, 21.725], [7.398, 5.199, 23.488], [0.083, 7.793, 18.295], [0.256, 4.021, 15.706], [9.149, 10.408, 21.534], [0.396, 2.758, 23.538], [9.147, 3.906, 23.115], [0.488, 2.464, 18.239], [9.954, 0.105, 15.511], [3.896, 5.199, 23.488], [9.145, 2.434, 21.725], [8.927, 4.753, 16.353], [3.896, 8.007, 23.54], [7.396, 2.757, 23.543], [9.249, 10.328, 19.39], [0.458, 1.173, 19.842], [5.746, 8.817, 17.793], [9.148, 9.155, 23.117], [0.397, 8.007, 23.54], [0.398, 10.45, 23.49], [1.338, 9.92, 15.05], [2.13, 5.065, 19.369], [4.134, 3.845, 19.123], [5.052, 7.049, 15.282], [7.078, 4.154, 16.792], [7.332, 3.715, 19.56], [9.857, 0.724, 17.512], [0.396, 5.2, 23.488], [2.147, 3.905, 23.114], [5.786, 5.244, 15.788], [8.832, 8.651, 18.588], [2.01, 3.726, 17.774], [7.396, 10.448, 23.49], [3.714, 8.958, 16.159], [5.296, 1.262, 17.794], [9.148, 5.159, 21.53], [3.919, 6.354, 19.897], [2.148, 10.408, 21.533], [5.647, 5.159, 21.532], [5.647, 2.434, 21.728], [7.369, 0.594, 19.689], [5.647, 3.906, 23.115], [7.396, 6.57, 22.014], [2.384, 6.568, 17.882], [7.456, 6.24, 19.921], [9.534, 5.969, 17.813], [2.147, 2.434, 21.725], [9.094, 9.468, 13.984], [3.897, 2.758, 23.541], [3.896, 1.319, 22.016], [5.865, 4.99, 19.453], [7.397, 8.007, 23.542], [2.146, 5.159, 21.532], [2.147, 9.155, 23.116], [0.509, 6.397, 19.845], [5.332, 6.126, 17.77], [0.396, 6.569, 22.014], [5.648, 9.156, 23.117], [0.395, 1.319, 22.015], [2.146, 7.686, 21.724], [3.897, 10.449, 23.491], [3.774, 8.992, 19.312], [0.436, 3.855, 19.736], [2.116, 10.238, 19.43], [9.263, 3.368, 17.886], [7.396, 1.32, 22.016], [3.896, 6.57, 22.014], [5.452, 10.418, 19.237], [3.999, 7.373, 18.335], [0.495, 4.137, 13.083], [8.708, 3.693, 14.355], [6.237, 4.631, 13.82], [9.918, 8.363, 16.227], [7.19, 8.581, 14.928], [4.314, 3.94, 16.107], [4.215, 5.071, 12.666], [9.032, 7.692, 14.849], [3.816, 0.984, 19.925], [2.277, 5.105, 15.907], [0.447, 9.115, 19.86], [2.733, 8.008, 14.243], [2.244, 1.162, 17.728], [2.467, 10.233, 16.334], [7.433, 1.988, 17.468], [5.56, 8.637, 15.982], [8.016, 0.716, 15.376]]}, "structure_after_r2SCAN": {"cell_angstrom": [10.5, 10.5, 29.0], "elements": "O Si Si O O O Si O O O O Si O Si Si O Si Si O O O Si Si O O O O O O O O O Si O O O Si Si O O O Si O O O O Si O Si O Si O O O O Si O O Si Si O O Si Si O O Si O Si O O O Hf O O Hf O O Hf O O O Hf Hf Hf O O Hf O O Hf O O Hf O O O Hf O O O O O O Hf Hf O O O O O O O O O O O Hf Hf O O O O O O Hf Hf O O Hf O O Hf Hf Hf O O O O Hf O Hf Hf Hf Ti O O O O O O Na Ti O Na O Na O Ti Na Ti O", "tags": "110111100111101011111011101101111001010000000011000001100111110010010000122122112221122122111222111111122111211212221221112122122211222221111221111111111111111111", "positions_angstrom": [[1.586, 2.809, 10.0], [1.655, 7.515, 10.743], [0.545, 3.571, 9.057], [0.382, 1.54, 14.206], [10.094, 4.29, 10.162], [2.157, 8.992, 17.544], [6.75, 1.351, 12.07], [4.433, 6.752, 5.47], [5.133, 9.379, 5.966], [7.498, 0.017, 12.588], [4.846, 5.451, 9.708], [8.708, 4.988, 10.582], [4.502, 9.836, 10.506], [8.955, 9.348, 7.107], [4.858, 0.539, 14.117], [5.259, 4.156, 5.526], [1.239, 5.583, 13.099], [7.859, 9.978, 14.119], [8.324, 6.15, 15.465], [2.456, 0.656, 11.506], [8.555, 5.08, 12.177], [8.358, 6.497, 8.36], [3.408, 9.846, 11.716], [7.723, 2.616, 12.242], [3.795, 1.613, 9.492], [4.256, 7.725, 7.908], [8.792, 6.48, 9.911], [10.645, 6.319, 14.092], [6.817, 6.023, 8.284], [3.963, 1.178, 15.288], [2.72, 5.648, 13.676], [6.145, 10.254, 14.705], [5.064, 0.601, 9.638], [9.848, 2.943, 8.083], [9.446, 10.3, 8.321], [4.079, 9.931, 13.175], [4.066, 5.213, 5.904], [2.298, 1.384, 10.062], [5.896, 3.523, 7.937], [5.955, 1.586, 6.011], [10.474, 4.151, 5.794], [6.244, 3.152, 6.391], [1.408, 8.662, 8.144], [2.59, 8.597, 5.903], [10.284, 9.016, 6.181], [8.441, 7.936, 7.681], [7.931, 3.94, 13.155], [1.31, 0.461, 9.195], [6.064, 0.06, 6.625], [7.864, 3.404, 6.204], [1.165, 8.214, 6.611], [2.559, 4.74, 5.457], [1.379, 4.453, 7.96], [6.277, 1.236, 10.512], [2.658, 8.418, 11.682], [1.242, 4.994, 6.408], [0.971, 6.608, 6.44], [2.568, 6.744, 9.602], [10.746, 3.113, 14.138], [0.422, 9.642, 9.032], [5.416, 1.641, 13.018], [7.318, 4.271, 10.03], [9.262, 3.897, 6.868], [3.867, 6.323, 8.697], [1.038, 6.355, 11.658], [5.434, 0.229, 8.124], [4.122, 8.143, 6.31], [0.46, 8.612, 10.318], [6.134, 4.733, 8.998], [9.126, 5.378, 7.51], [7.634, 10.082, 6.468], [3.843, 5.244, 7.503], [4.404, 2.46, 17.356], [6.28, 7.466, 21.625], [6.278, 10.189, 21.432], [9.673, 4.648, 19.381], [9.779, 7.465, 21.624], [8.031, 4.979, 23.387], [0.663, 7.616, 18.193], [0.739, 3.792, 15.522], [9.782, 10.188, 21.432], [1.029, 2.538, 23.437], [9.779, 3.686, 23.014], [1.067, 2.282, 18.141], [10.355, -0.06, 15.366], [4.528, 4.98, 23.387], [9.777, 2.215, 21.624], [9.466, 4.619, 16.236], [4.528, 7.788, 23.439], [8.029, 2.538, 23.442], [9.843, 10.145, 19.292], [1.055, 0.96, 19.732], [6.236, 8.671, 17.626], [9.781, 8.935, 23.015], [1.03, 7.787, 23.438], [1.03, 10.23, 23.389], [1.76, 9.848, 14.927], [2.754, 4.85, 19.266], [4.74, 3.646, 18.968], [5.41, 6.906, 15.37], [7.637, 4.002, 16.768], [8.007, 3.475, 19.506], [10.403, 0.563, 17.38], [1.028, 4.98, 23.387], [2.78, 3.685, 23.013], [6.338, 5.154, 15.81], [9.418, 8.46, 18.515], [2.571, 3.546, 17.644], [8.029, 10.228, 23.389], [4.212, 9.016, 15.82], [5.864, 1.101, 17.662], [9.781, 4.939, 21.429], [4.529, 6.121, 19.822], [2.78, 10.188, 21.432], [6.28, 4.94, 21.431], [6.28, 2.214, 21.626], [7.965, 0.393, 19.567], [6.28, 3.686, 23.014], [8.029, 6.35, 21.913], [3.044, 6.355, 17.792], [8.086, 6.013, 19.802], [10.161, 5.82, 17.665], [2.78, 2.214, 21.624], [9.491, 9.3, 13.82], [4.53, 2.538, 23.44], [4.529, 1.099, 21.915], [6.518, 4.712, 19.38], [8.03, 7.787, 23.441], [2.778, 4.939, 21.43], [2.78, 8.935, 23.014], [1.115, 6.192, 19.72], [5.997, 5.938, 17.77], [1.028, 6.35, 21.912], [6.28, 8.936, 23.015], [1.028, 1.099, 21.914], [2.779, 7.466, 21.622], [4.529, 10.229, 23.39], [4.37, 8.783, 19.223], [1.059, 3.64, 19.651], [2.725, 10.033, 19.332], [9.884, 3.246, 17.754], [8.028, 1.1, 21.915], [4.529, 6.35, 21.913], [6.04, 10.253, 19.104], [4.636, 7.147, 18.291], [0.838, 3.975, 12.897], [9.112, 3.574, 14.249], [6.6, 4.419, 13.88], [10.311, 8.292, 16.093], [7.551, 8.424, 14.678], [4.812, 3.846, 15.974], [4.336, 3.877, 13.518], [9.399, 7.552, 14.761], [4.428, 0.77, 19.825], [2.703, 5.017, 15.878], [1.06, 8.91, 19.746], [3.341, 7.769, 14.063], [2.818, 0.981, 17.662], [2.895, 10.118, 16.212], [8.027, 1.837, 17.402], [5.999, 8.536, 15.828], [8.426, 0.534, 15.236]]}, "run_times": ["melt and quench of 2 cells with the learned potential PET-MAD, 64 runs (162 atoms): 1,758 to 5,861 s each on 4 vCPUs (AMD EPYC, Intel Xeon).", "r²SCAN relaxation, 127 runs (162 atoms): 90 to 885 s each on 16 vCPUs (AMD EPYC, Intel Xeon).", "HSE06 single point, 4 runs (162 atoms): 445 to 780 s each on 16 vCPUs (AMD EPYC, Intel Xeon)."]}